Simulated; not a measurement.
{"material": "amorphous Zr₀.₆Y₀.₄O₁.₈ on monolayer MoS₂", "family": "amorphous insulators on monolayer channels", "design": {"channel": "MoS2", "host": "Zr", "guest": "Y", "share": 0.4, "nitrogen": 0}, "what": "one periodic stack of amorphous Zr₀.₆Y₀.₄O₁.₈ and monolayer MoS₂, with two interfaces", "formula": "Mo12Y16Zr24H8O76S24", "method": "A stack is periodic, with one perfect trigonal prismatic sheet of 12 formula units between the two faces of a film of the insulator. The film was melted and quenched alone by the learned potential PET-MAD, with every mass set to 25 u, and four hydrogens on each face, which extra anions balance (two H₂O in an oxide). Restraints kept it within 21 Å, the anions apart, and each hydrogen on an anion near its face. That potential, with D3's dispersion, laid the sheet on the film and set the stack's height. Then r²SCAN+rVV10 relaxed its atoms for up to about eight steps at Γ, and r²SCAN at one other k-point lined up the sheet and the film's middle by the potentials at their atoms. The insulator's edges are medians over 6 cells of the glass alone, which PET-MAD quenched and r²SCAN relaxed. They are from PBE0 with 1/ε∞ of exact exchange, in one snapshot of PET-MAD's zero-point and 300 K vibrations. The sheet is cut from the 2H crystal, as r²SCAN+rVV10 relaxes that. Its edges are the free sheet's in HSE06, each moved as spin–orbit coupling moves r²SCAN's. The code is our DFT code, but for the crystal, the spin–orbit shifts and the glass's ε∞, which are VASP's.", "check_against_measurements": {"summary": "This method failed its check, against 20 barriers for holes by photoemission on MoS₂ and WS₂ of one or more layers. A change of insulator was 1.31 eV off (root mean square), where 0.5 was allowed and predicting no change gives 1.28. The values were 1.0 eV off, and the worst, one each of TiO₂ and ZnO, 2.5 eV. Three changes of channel on silica were 0.95 eV off, against 0.57. Six conduction edges by internal photoemission were from 0.4 eV too low to 1.4 eV too high. These figures are from before hydrogen was tethered to the anions in the melt. The channel's gap, which the barrier for electrons subtracts, is unchecked, as are the density, the permittivity and the bonds.", "properties": {}}, "caveats": ["The barriers rest on the dipoles of the film's faces, which the potential and the assumed amount of hydrogen set, and the standard errors leave that out. The potential feels no long-range field, and nothing keeps a film unpolarised. So a stack's barriers are for the film's middle, between faces whose own can differ by 2 eV. An insulator that is grown on a sheet may meet it quite differently, and its screening of the sheet's gap isn't included.", "A stack has a gap if r²SCAN gives it over 0.3 eV at its one k-point. The others are averaged in, and the mean is unsound if they are the majority.", "By our own rule, a cell is partly crystallised if its cations' strongest Bragg peak is over half a perfect crystal's. Glassy ones have 0.15 to 0.4 of it, and some lie between.", "The hybrid's gaps of these glasses can miss those of real films by about 2 eV either way. Silica's is 9.9 eV against a measured 8.9 (Afanas'ev and Stesmans, 2000).", "The quick quench leaves defects in some films, such as molecules of water, or silicon with under four anions."], "against_photoemission": "This very pair wasn't compared. In the check's ZrO₂ on monolayer MoS₂, the barrier for holes is 1.51 eV below one group's measured value. In the check's ZrO₂ on multilayer MoS₂, the barrier for holes is 0.23 eV above one group's measured value. Those two groups' measurements conflict by about 1.7 eV, once the calculated change with thickness is allowed for. This design may miss by another amount.", "this_stack": {"electron_barrier_ev": 2.541, "hole_barrier_ev": 1.061, "r2scan_gap_at_one_k_point_ev": 1.837}, "mean_of_all_stacks": {"electron_barrier_ev": 2.706, "hole_barrier_ev": 0.896, "percent_with_a_gap": 100.0}, "partly_crystallised": false, "strongest_bragg_peak_of_the_cations": 0.252, "closest_pair_across_without_hydrogen": {"atoms": "S–O", "angstrom": 2.89}, "hydrogens_on_no_anion": 0, "oxygens_with_two_or_more_hydrogens": 0, "quench_ps": 14.7, "structure_from_learned_potential": {"lattice_angstrom": [[11.0, 0.0, 0.0], [-5.5, 9.526, 0.0], [0.0, 0.0, 24.43]], "sites_fractional": [["Mo", 0.145, 0.6453, 0.0617], ["S", 0.8115, 0.3128, 0.9986], ["S", 0.8113, 0.3122, 0.1255], ["Mo", 0.3121, 0.9787, 0.0621], ["S", 0.9781, 0.6457, 0.998], ["S", 0.9786, 0.6455, 0.1257], ["Mo", 0.1474, 0.1466, 0.0623], ["S", 0.8125, 0.8128, 0.9983], ["S", 0.8106, 0.8121, 0.1258], ["Mo", 0.3125, 0.4799, 0.0613], ["S", 0.9816, 0.1478, 0.9994], ["S", 0.9804, 0.1465, 0.1248], ["Mo", 0.4771, 0.8107, 0.0603], ["S", 0.1447, 0.479, 0.9977], ["S", 0.1457, 0.4792, 0.1255], ["Mo", 0.4795, 0.3133, 0.062], ["S", 0.146, 0.98, 0.9993], ["S", 0.1459, 0.9795, 0.126], ["Mo", 0.645, 0.6457, 0.0613], ["S", 0.3127, 0.3126, 0.9981], ["S", 0.3131, 0.3141, 0.1256], ["Mo", 0.8126, 0.979, 0.0615], ["S", 0.4786, 0.6456, 0.9967], ["S", 0.4791, 0.647, 0.1245], ["Mo", 0.6442, 0.1463, 0.0615], ["S", 0.3109, 0.8114, 0.9977], ["S", 0.3128, 0.8121, 0.125], ["Mo", 0.8114, 0.4797, 0.0619], ["S", 0.4771, 0.1453, 0.9985], ["S", 0.4788, 0.1463, 0.1258], ["Mo", 0.9784, 0.8121, 0.0624], ["S", 0.6456, 0.4791, 0.998], ["S", 0.6459, 0.4809, 0.1256], ["Mo", 0.9792, 0.3134, 0.0619], ["S", 0.6464, 0.981, 0.9973], ["S", 0.6418, 0.977, 0.1229], ["O", 0.1238, 0.7512, 0.2846], ["Y", 0.1135, 0.3543, 0.5704], ["O", 0.3043, 0.5518, 0.5139], ["O", 0.1592, 0.6995, 0.7041], ["Zr", 0.9709, 0.0749, 0.3384], ["O", 0.2918, 0.4797, 0.7113], ["O", 0.4424, 0.6594, 0.4101], ["Zr", 0.9537, 0.6762, 0.8401], ["O", 0.9733, 0.4453, 0.2543], ["Zr", 0.0463, 0.4381, 0.821], ["O", 0.8026, 0.3613, 0.3458], ["O", 0.6319, 0.6637, 0.565], ["Y", 0.0189, 0.0213, 0.8174], ["O", 0.7563, 0.542, 0.8525], ["O", 0.3292, 0.9637, 0.7733], ["Zr", 0.0376, 0.0171, 0.6311], ["O", 0.9067, 0.3358, 0.568], ["O", 0.8032, 0.8782, 0.3604], ["Y", 0.9432, 0.5369, 0.6867], ["O", 0.7608, 0.5514, 0.7132], ["O", 0.9271, 0.9449, 0.2641], ["O", 0.2651, 0.1747, 0.8257], ["O", 0.556, 0.5246, 0.7782], ["O", 0.3147, 0.9043, 0.5388], ["Zr", 0.132, 0.8581, 0.4932], ["O", 0.0059, 0.4088, 0.4629], ["Y", 0.1574, 0.8972, 0.7198], ["O", 0.9, 0.807, 0.6577], ["Zr", 0.463, 0.4782, 0.3737], ["O", 0.7367, 0.0279, 0.6724], ["O", 0.067, 0.2658, 0.7858], ["O", 0.9834, 0.8089, 0.7794], ["O", 0.783, 0.17, 0.7798], ["O", 0.295, 0.936, 0.8863], ["O", 0.8903, 0.6742, 0.4956], ["O", 0.3441, 0.356, 0.4404], ["O", 0.2279, 0.0281, 0.6435], ["O", 0.9051, 0.3229, 0.6881], ["O", 0.7497, 0.1044, 0.3438], ["O", 0.825, 0.9499, 0.7656], ["O", 0.492, 0.3063, 0.3642], ["Y", 0.53, 0.3019, 0.4615], ["O", 0.8066, 0.0791, 0.2251], ["Zr", 0.5632, 0.1804, 0.3379], ["O", 0.1027, 0.1802, 0.5179], ["O", 0.6106, 0.5386, 0.4542], ["Zr", 0.9101, 0.4912, 0.5194], ["O", 0.265, 0.5378, 0.8279], ["Zr", 0.4078, 0.1126, 0.8364], ["O", 0.5662, 0.727, 0.67], ["O", 0.989, 0.1659, 0.4129], ["Y", 0.7244, 0.735, 0.7284], ["O", 0.6322, 0.2052, 0.2615], ["O", 0.1474, 0.0762, 0.3581], ["O", 0.9162, 0.501, 0.7808], ["O", 0.5954, 0.1761, 0.6646], ["Y", 0.5724, 0.0391, 0.7447], ["Y", 0.32, 0.3994, 0.7854], ["O", 0.0397, 0.8867, 0.5626], ["O", 0.2809, 0.0633, 0.4588], ["O", 0.5419, 0.2299, 0.7731], ["Y", 0.5364, 0.0217, 0.4955], ["O", 0.6669, 0.6134, 0.3549], ["O", 0.7558, 0.1002, 0.4713], ["Y", 0.1962, 0.8959, 0.3558], ["Y", 0.7456, 0.1437, 0.8671], ["O", 0.3194, 0.4419, 0.32], ["Zr", 0.5226, 0.6422, 0.4931], ["O", 0.8664, 0.5554, 0.5963], ["Zr", 0.1759, 0.1628, 0.4416], ["O", 0.2894, 0.6347, 0.2435], ["Zr", 0.8392, 0.7203, 0.5793], ["O", 0.5043, 0.8062, 0.5306], ["O", 0.7639, 0.387, 0.4642], ["O", 0.4425, 0.7968, 0.754], ["O", 0.2054, 0.558, 0.6166], ["O", 0.9992, 0.8608, 0.8845], ["O", 0.8305, 0.9298, 0.5803], ["O", 0.5981, 0.2451, 0.8821], ["O", 0.4136, 0.8366, 0.6298], ["Y", 0.2041, 0.5896, 0.4337], ["O", 0.0012, 0.9221, 0.4501], ["Zr", 0.9227, 0.1485, 0.7258], ["O", 0.5325, 0.996, 0.8381], ["Zr", 0.1641, 0.466, 0.2889], ["Zr", 0.8246, 0.2401, 0.2713], ["Zr", 0.8088, 0.7202, 0.4226], ["O", 0.8828, 0.0461, 0.8795], ["O", 0.0206, 0.2475, 0.2938], ["Y", 0.5812, 0.872, 0.3519], ["O", 0.9521, 0.7167, 0.3667], ["Zr", 0.6282, 0.8615, 0.6075], ["O", 0.8087, 0.6069, 0.2622], ["Zr", 0.7678, 0.2016, 0.6283], ["Y", 0.8808, 0.0121, 0.4953], ["O", 0.1167, 0.6535, 0.517], ["Zr", 0.339, 0.6676, 0.6921], ["Zr", 0.8303, 0.2609, 0.4196], ["O", 0.1137, 0.6482, 0.8538], ["O", 0.6383, 0.046, 0.5758], ["O", 0.1105, 0.5366, 0.3522], ["O", 0.0605, 0.0566, 0.7147], ["Zr", 0.7598, 0.7492, 0.2895], ["Zr", 0.9296, 0.5677, 0.3091], ["O", 0.5157, 0.1914, 0.5358], ["O", 0.5942, 0.7712, 0.2805], ["O", 0.5922, 0.1575, 0.42], ["Y", 0.4218, 0.0608, 0.6079], ["O", 0.7085, 0.8094, 0.4633], ["O", 0.9368, 0.3448, 0.882], ["Zr", 0.2975, 0.712, 0.5623], ["O", 0.428, 0.9696, 0.3386], ["O", 0.0154, 0.1894, 0.6332], ["O", 0.2116, 0.7921, 0.4274], ["Y", 0.3407, 0.7808, 0.8328], ["Zr", 0.6777, 0.4361, 0.7808], ["H", 0.717, 0.0148, 0.209], ["H", 0.8957, 0.9941, 0.2384], ["H", 0.3908, 0.6796, 0.2436], ["H", 0.1893, 0.7378, 0.2621], ["H", 0.9325, 0.083, 0.9136], ["H", 0.6351, 0.3395, 0.8958], ["H", 0.2016, 0.9087, 0.8991], ["H", 0.9502, 0.8598, 0.9173]]}, "structure_after_r2scan": {"lattice_angstrom": [[11.0, 0.0, 0.0], [-5.5, 9.526, 0.0], [0.0, 0.0, 24.43]], "sites_fractional": [["Mo", 0.1415, 0.6004, 0.0744], ["S", 0.8079, 0.2663, 0.0113], ["S", 0.808, 0.2665, 0.1392], ["Mo", 0.3088, 0.9339, 0.0737], ["S", 0.9743, 0.6004, 0.0106], ["S", 0.9759, 0.6016, 0.1386], ["Mo", 0.1434, 0.1005, 0.0743], ["S", 0.8083, 0.7671, 0.0111], ["S", 0.8076, 0.7673, 0.139], ["Mo", 0.3085, 0.4333, 0.0746], ["S", 0.9759, 0.101, 0.0115], ["S", 0.9773, 0.1001, 0.1381], ["Mo", 0.4741, 0.7663, 0.074], ["S", 0.1413, 0.4331, 0.0108], ["S", 0.143, 0.4345, 0.1389], ["Mo", 0.4758, 0.2668, 0.0745], ["S", 0.1416, 0.9332, 0.0105], ["S", 0.1431, 0.9341, 0.1385], ["Mo", 0.6414, 0.5997, 0.0748], ["S", 0.3096, 0.2673, 0.0103], ["S", 0.3092, 0.2667, 0.1386], ["Mo", 0.8079, 0.9337, 0.0748], ["S", 0.4749, 0.5992, 0.0106], ["S", 0.4747, 0.6001, 0.1385], ["Mo", 0.6406, 0.0996, 0.0751], ["S", 0.3078, 0.7663, 0.0097], ["S", 0.3082, 0.7684, 0.1375], ["Mo", 0.8085, 0.4341, 0.0751], ["S", 0.4756, 0.1003, 0.0104], ["S", 0.4735, 0.0992, 0.1387], ["Mo", 0.9752, 0.7672, 0.0749], ["S", 0.6424, 0.4337, 0.0108], ["S", 0.6414, 0.4332, 0.139], ["Mo", 0.9756, 0.2674, 0.0752], ["S", 0.6416, 0.9342, 0.0105], ["S", 0.6392, 0.9316, 0.1383], ["O", 0.1323, 0.7621, 0.2807], ["Y", 0.1101, 0.3762, 0.5544], ["O", 0.3079, 0.5732, 0.5064], ["O", 0.1541, 0.7152, 0.6971], ["Zr", 0.9681, 0.0879, 0.3276], ["O", 0.2772, 0.4936, 0.7122], ["O", 0.4415, 0.673, 0.4028], ["Zr", 0.9484, 0.6883, 0.8355], ["O", 0.9799, 0.4593, 0.2481], ["Zr", 0.041, 0.4516, 0.8194], ["O", 0.8153, 0.3747, 0.3395], ["O", 0.6319, 0.6829, 0.5589], ["Y", 0.0131, 0.0342, 0.8207], ["O", 0.7511, 0.5504, 0.8484], ["O", 0.3207, 0.9775, 0.7701], ["Zr", 0.0365, 0.0395, 0.6255], ["O", 0.9037, 0.3619, 0.5665], ["O", 0.8051, 0.894, 0.3523], ["Y", 0.9398, 0.5454, 0.6813], ["O", 0.7618, 0.5683, 0.7084], ["O", 0.9652, 0.9374, 0.2645], ["O", 0.2578, 0.1836, 0.8253], ["O", 0.551, 0.5356, 0.7726], ["O", 0.3203, 0.9261, 0.5335], ["Zr", 0.137, 0.8799, 0.4884], ["O", 0.0147, 0.4243, 0.4637], ["Y", 0.1506, 0.9125, 0.7147], ["O", 0.9013, 0.8282, 0.653], ["Zr", 0.4643, 0.4864, 0.3671], ["O", 0.742, 0.0349, 0.6697], ["O", 0.0606, 0.2747, 0.7881], ["O", 0.9808, 0.8274, 0.7768], ["O", 0.7739, 0.1788, 0.7786], ["O", 0.2912, 0.9444, 0.8856], ["O", 0.8888, 0.6931, 0.4909], ["O", 0.3469, 0.3699, 0.433], ["O", 0.2291, 0.0463, 0.6386], ["O", 0.9073, 0.3318, 0.6875], ["O", 0.7406, 0.1169, 0.3426], ["O", 0.8246, 0.9626, 0.7673], ["O", 0.5025, 0.3194, 0.3594], ["Y", 0.5362, 0.3205, 0.4562], ["O", 0.8164, 0.0681, 0.243], ["Zr", 0.5668, 0.1832, 0.3351], ["O", 0.1051, 0.2004, 0.506], ["O", 0.613, 0.5568, 0.4491], ["Zr", 0.9111, 0.5137, 0.5154], ["O", 0.2599, 0.5495, 0.8274], ["Zr", 0.4011, 0.1223, 0.8351], ["O", 0.5615, 0.7368, 0.6662], ["O", 0.9867, 0.1801, 0.4028], ["Y", 0.726, 0.7518, 0.724], ["O", 0.634, 0.2092, 0.2572], ["O", 0.1478, 0.0953, 0.3501], ["O", 0.9147, 0.5163, 0.7766], ["O", 0.6058, 0.1898, 0.662], ["Y", 0.5647, 0.0519, 0.7413], ["Y", 0.3142, 0.4117, 0.7841], ["O", 0.0378, 0.9118, 0.5553], ["O", 0.2797, 0.077, 0.4508], ["O", 0.5405, 0.2439, 0.7738], ["Y", 0.5472, 0.0427, 0.4928], ["O", 0.6658, 0.6297, 0.3499], ["O", 0.7705, 0.1263, 0.4723], ["Y", 0.1921, 0.9141, 0.3495], ["Y", 0.7376, 0.1554, 0.8653], ["O", 0.325, 0.4493, 0.3117], ["Zr", 0.5249, 0.662, 0.4863], ["O", 0.8701, 0.5802, 0.5922], ["Zr", 0.1755, 0.1776, 0.431], ["O", 0.3116, 0.6618, 0.2452], ["Zr", 0.8399, 0.7413, 0.5742], ["O", 0.5073, 0.8256, 0.5248], ["O", 0.7733, 0.4091, 0.4571], ["O", 0.4332, 0.8117, 0.7484], ["O", 0.2127, 0.573, 0.6094], ["O", 0.992, 0.8662, 0.8853], ["O", 0.8262, 0.9429, 0.575], ["O", 0.5829, 0.2453, 0.8867], ["O", 0.4144, 0.8526, 0.6252], ["Y", 0.2057, 0.6079, 0.4282], ["O", 0.0016, 0.9359, 0.4421], ["Zr", 0.9156, 0.1581, 0.7279], ["O", 0.5257, 0.007, 0.8345], ["Zr", 0.1732, 0.4815, 0.2829], ["Zr", 0.8279, 0.2544, 0.2674], ["Zr", 0.8105, 0.738, 0.4168], ["O", 0.8741, 0.0582, 0.8831], ["O", 0.0304, 0.2681, 0.2872], ["Y", 0.5871, 0.8756, 0.3471], ["O", 0.9431, 0.7339, 0.3551], ["Zr", 0.6254, 0.8736, 0.6045], ["O", 0.8075, 0.6045, 0.2572], ["Zr", 0.7818, 0.2129, 0.6247], ["Y", 0.8869, 0.025, 0.491], ["O", 0.1183, 0.6738, 0.5139], ["Zr", 0.332, 0.6792, 0.6866], ["Zr", 0.8377, 0.2758, 0.4165], ["O", 0.1086, 0.6629, 0.8504], ["O", 0.6372, 0.0614, 0.5743], ["O", 0.1131, 0.5433, 0.3475], ["O", 0.0542, 0.0788, 0.7081], ["Zr", 0.7713, 0.7546, 0.2846], ["Zr", 0.9378, 0.5786, 0.304], ["O", 0.5208, 0.2109, 0.5308], ["O", 0.6094, 0.7864, 0.2727], ["O", 0.6002, 0.1744, 0.4179], ["Y", 0.4299, 0.0837, 0.6043], ["O", 0.7073, 0.8297, 0.4536], ["O", 0.9238, 0.3607, 0.8792], ["Zr", 0.3014, 0.7323, 0.5571], ["O", 0.4247, 0.979, 0.337], ["O", 0.0076, 0.2058, 0.616], ["O", 0.1906, 0.7985, 0.4205], ["Y", 0.3348, 0.7931, 0.828], ["Zr", 0.6748, 0.4514, 0.7757], ["H", 0.7266, 0.9842, 0.2364], ["H", 0.9653, 0.9798, 0.2296], ["H", 0.4127, 0.6995, 0.2437], ["H", 0.2076, 0.7548, 0.2628], ["H", 0.9139, 0.0779, 0.9194], ["H", 0.6311, 0.3463, 0.8915], ["H", 0.1967, 0.9135, 0.8982], ["H", 0.9431, 0.8583, 0.9191]]}, "definitions": "The barrier for holes is the channel's valence edge less the insulator's, and that for electrons is the insulator's conduction edge less the channel's. By our own rule, the glass's valence edge passes over one filled level for every 20 anions, which in oxides usually puts it 0.2 to 0.7 eV under the highest, and with nitrogen can put it further. Its conduction edge passes over up to as many empty levels that are spread over fewer than ten atoms.", "run_times": ["r²SCAN and HSE06 on the channel in our DFT code, 2 runs (3 to 12 atoms): 8 to 30 s each on 16 vCPUs (AMD EPYC, Intel Xeon).", "melt, quench and vibrations of the glass with PET-MAD, 6 runs (98 atoms): 1,517 to 1,562 s each on 4 vCPUs (AMD EPYC).", "r²SCAN relaxation of the glass in our DFT code, 6 runs (98 atoms): 111 to 409 s each on 16 vCPUs (AMD EPYC).", "levels of the glass in our DFT code, once with HSE06 and twice with dielectric-dependent PBE0, 6 runs (98 atoms): 197 to 481 s each on 16 vCPUs (AMD EPYC, Intel Xeon).", "melt and quench of the film with PET-MAD, 16 runs (124 atoms): 1,610 to 2,078 s each on 4 vCPUs (AMD EPYC).", "relaxation of the sheet on the film with PET-MAD and D3, 16 runs (160 atoms): 314 to 682 s each on 4 vCPUs (AMD EPYC, Intel Xeon).", "r²SCAN+rVV10 relaxation of the stack in our DFT code, 16 runs (160 atoms): 63 to 151 s each on 16 vCPUs (AMD EPYC, Intel Xeon)."]}